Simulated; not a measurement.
{"formula": "Mg3In2Ga2", "space_group": "C2/m", "property": "electric field gradients and quadrupole couplings", "method": {"name": "r²SCAN", "program": "dft", "known_error": "In our tests on 74 crystals, 83 quadrupole couplings of various elements lay typically 10% from the measured ones, and within 25% four times in five, though small ones can be far off."}, "notes": ["The gradients are for atoms at rest. Vzz is the tensor's principal value of largest size. A coupling is the size of eQVzz/h, for the isotope's tabulated quadrupole moment Q (Stone, IAEA, INDC(NDS)-0833, 2021). A site's number counts its element's sites in the structure's order.", "Spin–orbit coupling is left out, which can move the gradients at and beside In. In our tests it moved some heavy elements' by next to nothing, and Bi's in Bi₂Se₃ by over half."], "caution": "Some of these results are doubtful; see the notes after them.", "values": {"sites": {"Mg1": {"Vzz_1e21_V_per_m2": 0.49, "asymmetry": 0.65, "isotope": "25Mg", "quadrupole_coupling_size_MHz": 2.35, "highest_NQR_line_MHz": 0.659}, "Mg2": {"Vzz_1e21_V_per_m2": 0.4, "asymmetry": 0.11, "isotope": "25Mg", "quadrupole_coupling_size_MHz": 1.93, "highest_NQR_line_MHz": 0.577}, "In": {"Vzz_1e21_V_per_m2": -8.34, "asymmetry": 0.26, "isotope": "115In", "quadrupole_coupling_size_MHz": 156, "highest_NQR_line_MHz": 25.8}, "Ga": {"Vzz_1e21_V_per_m2": 4.28, "asymmetry": 0.78, "Vzz_axis": "along b (towards a neighbouring Ga)", "isotope": "69Ga", "quadrupole_coupling_size_MHz": 17.7, "highest_NQR_line_MHz": 9.72}}}, "structure": {"cell": {"a": 13.518, "b": 3.177, "c": 7.306, "beta": 106.92}, "sites": [["Mg", "2a", 0, 0, 0], ["Mg", "4i", 0.2828, 0, 0.8347], ["In", "4i", 0.1111, 0, 0.4266], ["Ga", "4i", 0.4041, 0, 0.2341]], "relaxed_in": "r²SCAN", "starting_structure": "a calculated one from the Alexandria database"}, "ground_state": {"method": "r²SCAN", "program": "dft", "energy_above_hull_meV_per_atom": 98, "magnetic_order": "none"}, "notes_on_the_results": {"notes": ["By Löwdin's projections, Ga's p orbital along the axis of Vzz holds 0.72 electrons, and the two across it 0.96 each on average. These counts move charge from anions to cations, so they compare only between sites with like neighbours, and to about 0.03 electron. In our tests such counts followed large changes of a gradient, but not always those of about 10%.", "At Mg1, Mg2 and In, a coarser mesh of k-points may change the gradient by up to a quarter, or by 0.04 × 10²¹ V/m² where it is small."]}, "run_times": {"this_property": ["r²SCAN single point with electric field gradients, 2 runs (7 atoms): 11 s (1,323 k-points) and 26 s (2,695 k-points) on 16 vCPUs.", "r²SCAN single point (7 atoms, 648 k-points): 25 s on 16 vCPUs (Intel Xeon).", "Together these used 17 vCPU-minutes."]}}